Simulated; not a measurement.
{"formula": "BaSi(PO4)2", "space_group": "C2/m", "property": "point defect", "of": {"defect": "Cl on O's site", "site": ["O", "4i", 0.3203, 0, 0.8793]}, "method": {"name": "r²SCAN supercell at one k-point, searched from several starting structures in PBEsol, relaxed in VASP, given its energies by single points in our DFT code, corrected for its size, and set against HSE06's band edges", "program": "VASP 6.6.1 for the supercells' structures, with our DFT code for their energies, our DFT code for the band edges and the permittivity, and pydefect 0.10.1 for the correction", "known_error": "Twenty donors' levels were 0.15 eV from measured ones on average, but the seven deeper than 0.1 eV were 0.4 off and the worst 1.4; formation energies were 0.5 eV off for Schottky and Frenkel pairs, nearly all in halides, and a like calculation of neutral oxygen vacancies was 0.8 eV off. All those tests but the oxygen vacancies' had VASP's energies for the supercells, and not our DFT code's. The cells weren't relaxed again in our DFT code, which would usually change the energies only slightly. A capture's relaxation and emission peak are more sensitive to that."}, "notes": ["The remaining notes are on the crystal's structure and ground state.", "The gap in r²SCAN is typically 20 to 30% too narrow, by our tests."], "caution": "Some of these results are doubtful; see the notes after them.", "values": {"host_band_gap_eV": 7.39, "stable_charges": [1, -1], "transition_levels": [{"charges": "+1/-1", "above_valence_band_eV": 4.2, "below_conduction_band_eV": 3.2}], "formation_energy_with_fermi_level_at_valence_band_top_eV": {"+1": -1.54, "0": 2.92, "-1": 6.86}, "formation_energy_with_fermi_level_in_mid_gap_eV": 2.16, "growth_for_these_energies": {"favours_the_defect": "most", "chemical_potentials_from_elements_at_0_K_eV": {"Cl": -1.57, "O": -3.17}, "in_equilibrium_with": ["elemental P", "solid Si₅O(PO₄)₆ from the Materials Project", "solid BaCl₂ from the Materials Project", "solid SiP₂O₇ from the Materials Project"]}, "capture_of_a_carrier": {"charge_before": -1, "captures": "hole", "zero_phonon_line_eV": 3.94, "relaxation_energy_eV": 1.86, "mean_phonon_energy_meV": 66, "huang_rhys_factor": 28.2, "classical_barrier_to_nonradiative_capture_eV": 0.58, "emission_peak_if_radiative_eV": 2.07, "emission_width_at_300_K_eV": 0.89}}, "structure": {"cell": {"a": 7.902, "b": 4.974, "c": 7.658, "beta": 94.73}, "sites": [["Ba", "2a", 0, 0, 0], ["Si", "2c", 0, 0, 0.5], ["P", "4i", 0.3658, 0, 0.6909], ["O", "4i", 0.2171, 0, 0.5524], ["O", "4i", 0.3203, 0, 0.8793], ["O", "8j", 0.0233, 0.2478, 0.3348]], "relaxed_in": "r²SCAN", "starting_structure": "a calculated one from the Open Quantum Materials Database"}, "ground_state": {"method": "r²SCAN", "program": "our DFT code", "energy_above_hull_meV_per_atom": 0, "magnetic_order": "none"}, "notes_on_the_results": {"notes": ["Charges from +1 to −1 were calculated, in a supercell of 96 atoms whose images lie 10.5 Å apart. There, at one mean-value k-point, away from Γ, VASP relaxed 13 defect structures with PBEsol, and then, with r²SCAN, the best at each charge that the defect held. A relaxation stops, often at its first step in the second functional, once it is predicted to gain under 4 meV more in the first or 8 meV in the second, and that gain is counted. One that runs out of steps may have up to 50 meV left. The size correction (after Kumagai and Oba) uses a static permittivity of 7.1 to 9.3 by axis. Of three sites it is on the one that is lowest at a charge of +1, by 0.93 and 1.74 eV in PBEsol. Its other charges were started only there, and on another site its levels may differ.", "Aligned by the mean electrostatic potential, HSE06's valence-band top lies 0.87 eV below r²SCAN's, and its conduction-band bottom 0.32 eV above r²SCAN's, whose gap is 6.20 eV with the supercell's settings. Unless it is said below, a deep level stays put while those edges move, so its depth changes by that edge's shift.", "The formation energies and levels are from single points in our DFT code with r²SCAN, at the same k-point, on the structures that VASP relaxed: the perfect cell's and the defect's at charges of +1, 0 and −1. The elements' energies are our DFT code's too, as the chemical potentials are. The structures, the spins, the orbitals that decide which states count and the relaxation that follows a capture are VASP's. So are r²SCAN's own gap and band edges above, and the energy by which the perfect crystal traps a carrier, which therefore compares only roughly with the energies here.", "The level (+1/−1) takes more than one electron at once (negative U), and there the charge 0 lies 0.26 eV higher.", "At a charge of +1, it has 1 P at 2.06 Å and 1 Ba at 3.00 Å, where O had 1 P at 1.52 Å and 1 Ba at 2.77 Å, and lies 0.4 Å off the site. At a charge of −1, it has 3 Ba at 2.78 to 3.03 Å, 7 O at 2.78 to 3.16 Å and 4 P at 2.98 to 3.32 Å, where O had 1 P at 1.52 Å and 3 Ba at 2.77 to 2.97 Å, and lies 1.7 Å off the site.", "At a charge of −1 the defect can capture a hole from the valence-band top, which frees 3.94 eV. The atoms then move, by 5.0 amu^½ Å in mass-weighted distance, and give 1.86 eV to phonons, so the emission peaks at 2.07 eV. Of that relaxation, 0.43 eV is the correction for the cell's size, mostly for the ions' polarisation beyond it. The motion and its forces are only those within the cell. By the forces that set off that motion, the phonons' mean energy is 66 meV, and so the Huang–Rhys factor is 28. That makes the band 0.83 eV wide at half its height in the cold, and 0.89 eV at 300 K. The two states' parabolas cross 0.58 eV up, which is the classical barrier to capture without light. Any error in HSE06's gap passes into these energies. This capture is at the level (0/−1), 3.94 eV above the valence-band top and 3.46 eV below the conduction-band bottom. That isn't among the levels above, since the state at a charge of 0 misses being stable by 0.26 eV where it comes nearest. In that state, with one unpaired electron and 65% of the atoms' spin on one P and one Cl, it has 2 P at 2.71 to 3.17 Å, 3 Ba at 2.87 to 2.99 Å and 7 O at 2.97 to 3.30 Å, where O had 1 P at 1.52 Å, 2 O at 2.47 Å and 3 Ba at 2.77 to 2.97 Å, and lies 1.1 Å off the site. Stiff modes rule the phonons' mean energy, so the Huang–Rhys factor is a lower bound. The hole is taken from its band's edge, though by this method it first traps itself in this crystal, by 0.62 eV, which would lower the zero-phonon line by as much. In our tests in GaN, this method's emission peaks were 0.15 to 0.9 eV too low.", "Cl₂ and O₂ are taken as no richer than at 1000 K and 1 bar, and all else is at 0 K. With the Fermi level less than 1.54 eV above the valence-band top, or less than 0.53 eV below the conduction-band bottom, its energy is below zero, so it would form until it had pushed the Fermi level back. The supercell's shape and volume were held, and the strain around this Cl reaches its images, so the formation energies may be too high or too low.", "Only the nearest neighbours are listed, so longer bonds may be left out. HSE06 often makes so wide a gap too narrow, by a few tenths of an eV or, in the widest, by over 2 eV, so levels may lie further from one edge or both than is given, and one just inside the true gap may be missed. The edges' error also passes into the formation energies of charged states, and of those with a shallow or localised carrier."]}, "run_times": {"this_property": ["Our DFT code, r²SCAN single point, 5 runs: from 7 s (12 atoms, 64 k-points) to 1.9 min (96 atoms, 1 k-point, spin-polarised) on 4 vCPUs, summing to 5.8 min.", "Our DFT code, HSE06 single point with band energies (12 atoms, 36 k-points, bands at 2 k-points): 30 s on 16 vCPUs (AMD EPYC).", "Our DFT code, r²SCAN single point with band energies (12 atoms, 147 k-points, bands at 4 k-points): 12 s on 4 vCPUs (AMD EPYC).", "Our DFT code, r²SCAN DFPT Γ-point phonons, permittivity and Born charges with their ground state (12 atoms, 64 k-points, further k-points of its own for the field's response): 18 s on 16 vCPUs (AMD EPYC).", "pydefect, finite-size charge corrections, 13 runs: 2 to 3 s each on 4 vCPUs (AMD EPYC), summing to 33 s.", "Its runs, timed or not, include those on the perfect crystal, and any on an element, but not those behind its hull of competing phases."]}}